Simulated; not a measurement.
{"formula": "Zr2MnIr3Si4", "space_group": "P-4m2", "property": "plasma frequency and Fermi velocity", "method": {"name": "r²SCAN", "program": "The DFT code and BoltzTraP2 26.3.1", "known_error": "In our tests on 28 metals, its plasma frequencies missed the measured ones by 13% in the median and were mostly too high, most of all in the magnets Fe and FeSn, at 1.7 and 2.6 times the measured."}, "notes": ["BoltzTraP2 interpolated the bands from 780 irreducible k-points. The sums over the Fermi surface are at 300 K, without spin–orbit coupling, averaged over magnetic domains. The plasma frequency is Drude's, unscreened. All electrons are taken to have one mean free path λ, which isn't calculated. Correlations that make electrons heavier are left out.", "These are the figures of the magnetic order that is given, and can change much with that order.", "The remaining notes are on the crystal's structure and ground state.", "r²SCAN can give a metal moments that are too large, or that the real one lacks, and can choose the wrong order."], "caution": "The crystal's structure or ground state is in some doubt; see the notes after the results.", "structure": {"cell": {"a": 3.861, "c": 10.484}, "sites": [["Zr", "2g", 0, 0.5, 0.234], ["Mn", "1a", 0, 0, 0], ["Ir", "1b", 0.5, 0.5, 0], ["Ir", "2g", 0, 0.5, 0.6345], ["Si", "1c", 0.5, 0.5, 0.5], ["Si", "1d", 0, 0, 0.5], ["Si", "2g", 0, 0.5, 0.8575]], "relaxed_in": "r²SCAN", "starting_structure": "a calculated one from the Alexandria database"}, "values": {"plasma_frequency_eV": 3.05, "rms_fermi_velocity_1e5_m_per_s": 3.94, "resistivity_times_mean_free_path_1e-16_ohm_m2": 22.2, "lowest_plasma_frequency_eV": 2.31, "highest_plasma_frequency_eV": 3.36, "resistivity_times_mean_free_path_along_best_axis_1e-16_ohm_m2": 18.9, "resistivity_times_mean_free_path_along_worst_axis_1e-16_ohm_m2": 34.0}, "ground_state": {"method": "r²SCAN", "program": "dft", "energy_above_hull_meV_per_atom": 54, "magnetic_order": "antiferromagnetic"}, "notes_on_the_results": {"notes": ["The plasma frequency is 3.36 eV in the ab plane and 2.31 along c, with a root mean square of 3.05. On their own k-mesh, these sums have 0.36 states per eV and atom at the Fermi level.", "The resistivity times λ is 18.9 × 10⁻¹⁶ Ω m² in the ab plane and 34.0 along c, with a harmonic mean of 22.2.", "The remaining notes are on the crystal's structure and ground state.", "In its magnetic order, a distortion strains the crystal by up to 0.4% and shifts atoms by up to 0.01 Å, which is averaged out in the structure that is given."]}, "run_times": {"this_property": ["r²SCAN single point with band energies, 8 runs (20 atoms, 300 k-points, spin-polarised): from 83 s (bands at 54 k-points) to 6.2 min (bands at 320 k-points) on 16 vCPUs, summing to 26 min.", "BoltzTraP2, band interpolation and Boltzmann transport, 4 runs (20 atoms, 20 bands): from 4 s (54 irreducible k-points) to 7 s (780 irreducible k-points) on 4 vCPUs (Intel Xeon), summing to 20 s.", "Together these used 6.9 vCPU-hours."]}}